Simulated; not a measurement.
{"formula": "P", "space_group": "P-1", "property": "point defect", "of": {"defect": "interstitial H"}, "method": {"name": "HSE06 supercell at one k-point, with the atoms held where r²SCAN+rVV10 left them after a search in PBEsol, and corrected for its size", "program": "VASP 6.6.1, with our DFT code for the band gap and the permittivities, and pydefect 0.10.1 for the correction"}, "notes": ["Charges from +1 to −1 were calculated, in a supercell of 84 atoms whose images lie 12.4 Å apart. There, at one mean-value k-point, away from Γ, VASP relaxed twelve defect structures with PBEsol, and then, with r²SCAN+rVV10, the best at each charge that the defect held. A relaxation stops, often at its first step in the second functional, once it is predicted to gain under 4 meV more in the first or 8 meV in the second, and that gain is counted. One that runs out of steps may have up to 50 meV left. The size correction (after Kumagai and Oba) uses a static permittivity of 6.2 to 10.4 by axis.", "Only its likeliest places were calculated, so a lower one may have been missed. Only the nearest neighbours are listed, so longer bonds may be left out.", "The remaining notes are on the crystal's structure and ground state.", "The gap in r²SCAN+rVV10 is typically 20 to 30% too narrow, by our tests."], "values": {"host_band_gap_eV": 2.34, "stable_charges": [1, -1], "transition_levels": [{"charges": "+1/-1", "above_valence_band_eV": 1.61, "below_conduction_band_eV": 0.74}]}, "structure": {"cell": {"a": 7.134, "b": 11.684, "c": 12.376, "alpha": 105.01, "beta": 107.13, "gamma": 96.34}, "sites": [["P", "2i", 0.0042, 0.4296, 0.3366], ["P", "2i", 0.0362, 0.9495, 0.4209], ["P", "2i", 0.0379, 0.1029, 0.3457], ["P", "2i", 0.0369, 0.4732, 0.7955], ["P", "2i", 0.0467, 0.9887, 0.8463], ["P", "2i", 0.0822, 0.4172, 0.0656], ["P", "2i", 0.1193, 0.8342, 0.9082], ["P", "2i", 0.181, 0.2699, 0.1344], ["P", "2i", 0.2305, 0.6585, 0.3328], ["P", "2i", 0.2344, 0.8273, 0.6478], ["P", "2i", 0.2422, 0.7243, 0.7733], ["P", "2i", 0.2506, 0.1858, 0.6565], ["P", "2i", 0.2574, 0.7756, 0.2233], ["P", "2i", 0.2898, 0.3689, 0.3291], ["P", "2i", 0.2981, 0.2406, 0.8481], ["P", "2i", 0.3635, 0.0808, 0.9054], ["P", "2i", 0.3842, 0.6705, 0.089], ["P", "2i", 0.4038, 0.499, 0.129], ["P", "2i", 0.4627, 0.5449, 0.3249], ["P", "2i", 0.4889, 0.9737, 0.7723], ["P", "2i", 0.489, 0.0825, 0.65]], "relaxed_in": "r²SCAN+rVV10", "starting_structure": "a calculated one from the Materials Project"}, "ground_state": {"method": "r²SCAN+rVV10", "program": "our DFT code", "energy_above_hull_meV_per_atom": 0, "magnetic_order": "none"}, "notes_on_the_results": {"notes": ["VASP then ran HSE06 on three of the defect's structures and on the perfect cell, with the atoms held. Those are the states that were stable in r²SCAN or might become so, and the hybrid hasn't tested any other charge. The valence-band top is the perfect cell's highest level, moved by r²SCAN's step from its k-point to the true top, and the gap of 2.3 eV is HSE06's by our DFT code.", "As the Fermi level rises through the gap, the defect's charge goes from +1 to −1. (+1/−1) lies 1.61 eV above the valence-band top and 0.74 eV below the conduction-band bottom. It takes more than one electron at once (negative U), and there the charge 0 lies 0.27 eV higher.", "Counting from the valence-band top, the study from r²SCAN+rVV10's energies, in the same gap, has (+1/−1) at 1.56 eV.", "At a charge of +1, it has 1 P at 1.44 Å. At a charge of −1, it has 1 P at 1.45 Å."], "on_the_method": {"known_error": "This sort of defect wasn't checked systematically, but donors' levels deeper than 0.1 eV were 0.3 eV from measured ones on average, and anion vacancies' 0.5 eV."}}, "run_times": {"this_property": ["Our DFT code, r²SCAN single point, 2 runs (42 atoms): 10 s (12 k-points) and 19 s (48 k-points) on 16 vCPUs (AMD EPYC).", "Our DFT code, r²SCAN single point with band energies, 4 runs (42 atoms, 12 k-points): from 16 s (bands at 15 k-points) to 51 s (bands at 74 k-points) on 16 vCPUs (AMD EPYC), summing to 2.4 min.", "Our DFT code, HSE06 single point with band energies (42 atoms, 6 k-points, bands at 8 k-points): 7.3 min on 32 vCPUs (AMD EPYC).", "Our DFT code, r²SCAN single point with band energies (42 atoms, 24 k-points, bands at 4 k-points): 14 s on 16 vCPUs (AMD EPYC).", "Our DFT code, r²SCAN DFPT Γ-point phonons, permittivity and Born charges with their ground state (42 atoms, 24 k-points, further k-points of its own for the field's response): 6.0 min on 16 vCPUs (AMD EPYC).", "pydefect, finite-size charge corrections, 14 runs: 2 to 4 s each on 4 vCPUs (AMD EPYC), summing to 40 s.", "Its runs, timed or not, include those on the perfect crystal, and the semilocal search for the defect's structures."]}}